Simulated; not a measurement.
{"formula": "EuZn2Sn2", "space_group": "P4/nmm", "property": "Bader charges", "method": {"name": "r²SCAN, with Bader's analysis of the density", "program": "our DFT code", "known_error": "In our tests on over 100 crystals, our DFT code's and VASP's mean charges of an element differed by 0.01 e in the median, and by about 0.3 e at most, in perchlorates, where our DFT code's match a calculation with all the electrons."}, "notes": ["Sites are numbered by element in the order of the structure's list, and are given only where an element's atoms differ by 0.05 e or more.", "A Bader charge is not an oxidation state: in a salt it's usually smaller, and in an alloy it also counts how the atoms share the space.", "Our own script averages the atoms' charges, and gives any maximum of the density on a bond between two like atoms of a non-metal or metalloid to those atoms.", "Electrons between the atoms, as in an electride, count as an atom's unless the density has a maximum there.", "The values leave out spin–orbit coupling.", "The remaining notes are on the crystal's structure and ground state.", "r²SCAN puts Eu's filled 4f levels too high, which narrows the gap of a compound of divalent Eu or closes it, and its volume can be 5% too small.", "r²SCAN can choose the wrong magnetic order in a metal."], "caution": "The crystal's structure or ground state is in some doubt; see the notes after the results.", "structure": {"origin_choice": 2, "cell": {"a": 4.601, "c": 11.183}, "sites": [["Eu", "2c", 0.25, 0.25, 0.2449], ["Zn", "2a", 0.75, 0.25, 0], ["Zn", "2c", 0.25, 0.25, 0.637], ["Sn", "2b", 0.75, 0.25, 0.5], ["Sn", "2c", 0.25, 0.25, 0.8675]], "relaxed_in": "r²SCAN", "starting_structure": "a calculated one from the Materials Project"}, "values": {"mean_charges_e": {"Eu": 1.33, "Zn": -0.1, "Sn": -0.56}, "charges_of_unlike_sites_e": {"Zn1": -0.03, "Zn2": -0.18, "Sn1": -0.39, "Sn2": -0.73}, "mean_basin_volumes_Å3": {"Eu": 22.5, "Zn": 18.7, "Sn": 29.3}}, "ground_state": {"method": "r²SCAN", "program": "our DFT code", "energy_above_hull_meV_per_atom": 13, "magnetic_order": "antiferromagnetic", "kind_of_order_is_decided_in_this_method": false}, "notes_on_the_results": {"notes": ["The remaining notes are on the crystal's structure and ground state.", "The magnetic order is undecided, since the lowest states are too close to rank with confidence."]}, "run_times": {"this_property": ["Our DFT code, r²SCAN single point with Bader charges (20 atoms, 256 k-points, spin-polarised): 59 s on 16 vCPUs (AMD EPYC)."]}}